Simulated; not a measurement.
{"material": "amorphous HfO₂", "defect": "interstitial H", "method": "These results are calculated by density functional theory, in the hybrid HSE06 unless a key names another functional. The film is modelled by 6 periodic cells, with no surface, which were chosen from 12 for a low energy and a wide gap. First the learned potential PET-MAD-S 1.6 quenched them from the melt at about 70 K/ps, with springs to keep hot anions from pairing. r²SCAN then aged each by keeping whichever of over 100 local disturbances lowered it, and r²SCAN+rVV10 relaxed it to zero stress. Plain r²SCAN then relaxed its atoms once more. Each site is a random hollow of a cell. The film only relaxes about the defect, and isn't melted or annealed with it, so an impurity that was there during growth may be bonded otherwise. The search can move the defect by a bond or more, and to another place at each charge. Our plane-wave PAW DFT code relaxed each charge at fixed volume and spin, first in r²SCAN (500 eV) from distorted starts and from the neighbouring charges' structures, and then in HSE06 (450 eV) from the best of those, at Γ. Spin–orbit coupling and zero-point motion are left out. Charged cells have Kumagai and Oba's correction, and vertical levels that of Gake et al., both in our own code, with the film's dielectric constants from perturbation theory in r²SCAN, at Γ in one to three of its cells.", "known_error": "In our tests, mostly on vacancies, H and main-group guests in oxides and nitrides, a site's thermodynamic level in HSE06 moved by 0.05 eV in VASP at the same structures (root mean square), by 0.2 in a cell four times as large, and by 0.2 with 60% more starts, which moved a mean of six sites by 0.1. Most hardly moved, and a few by 1 eV or more. Those starts moved HSE06's vertical levels by 0.4 eV, and formation energies in both HSE06 and r²SCAN by 0.2, apart from two sites in Si₃N₄. Where we compared them, HSE06's gaps of such cells lay from about 1.5 eV under measured ones (SiO₂ and AlN) to about 1 over (Nb₂O₅), so whether a level near an edge is in a real film's gap isn't settled.", "check_against_measurements": "In HSE06, eleven vertical levels in amorphous oxides were 0.9 eV from measured absorption, photoemission and detrapping energies (root mean square), which misses our bar of 0.6, though an absorption also has the attraction that these leave out. The error in a change was 1.2 eV, against 2.1 for predicting none. HSE06's thermodynamic levels in two silicate glasses failed against redox potentials in melts: under 80% of pairs were in order, and changes were worse than predicting none. A melt compensates each charge and these cells don't, and the errors follow the defect's charge, by about 1 eV for each unit.", "definitions": "A level is the Fermi level at which two relaxed charges are equal in energy, whatever barrier lies between them. A vertical level keeps the atoms of its first charge, and has no attraction between electron and hole. Each method's edges are its own highest filled and lowest empty levels of the same cell with nothing added. They can be tail states, and they and the film's own traps can lie on the miscoordinated atoms that a fast quench leaves. U is the level at which a charge gains an electron less that at which it loses one. It is given only at sites where every carrier is on or beside the defect, so its mean needn't be the difference of the mean levels. A carrier counts as spread if under about half of it lies in a sphere of 15 atoms' volume. So small a cell can't hold a shallow, hydrogen-like state. A state with no unpaired electron is spin-restricted. Each method has its own state of each charge, which is the lowest that it found, except that one with a spread carrier has to be 0.7 eV lower to count, and one with a carrier trapped elsewhere 0.5 eV. Charges that weren't tried can be lower, as the film itself can trap further carriers. A bond is any contact within 0.45 Å of the covalent radii's sum that no third atom bridges at over 80°. Formation energies have the Fermi level at the method's own valence edge, and exchange atoms with H₂ molecules. They leave out what the glass itself gained, where undoing the defect shows a gain. An atom's spin or share is that in its Voronoi cell.", "charges_tried": ["+1", "0", "−1"], "site": "7 of 12", "place_angstrom": [0.52, 2.0, 4.55], "the_host_cells_atoms_by_number_of_bonds_in_r2scan": {"Hf": {"6": 14, "7": 14, "8": 8}, "O": {"2": 1, "3": 41, "4": 29, "5": 1}}, "structure_before_relaxing_made_from_the_r2scan_host": {"lattice_angstrom": [[10.566, 0.143, -0.157], [0.142, 10.863, -0.103], [-0.16, -0.101, 11.085]], "positions_angstrom": {"Hf1": [2.83, 9.88, 4.2], "Hf2": [1.1, 7.46, 5.82], "Hf3": [1.39, 3.92, 6.67], "Hf4": [3.85, 0.9, 6.82], "Hf5": [7.63, 8.93, 0.02], "Hf6": [0.51, 0.97, 2.54], "Hf7": [5.43, 5.91, 0.82], "Hf8": [6.88, 2.79, 9.57], "Hf9": [0.2, 3.37, 9.79], "Hf10": [7.76, 5.95, 9.0], "Hf11": [4.7, 8.28, 9.58], "Hf12": [6.27, 1.46, 5.02], "Hf13": [2.4, 4.17, 1.29], "Hf14": [4.3, 10.54, 1.34], "Hf15": [9.91, 8.02, 3.05], "Hf16": [9.15, 10.54, 5.29], "Hf17": [3.37, 2.3, 9.87], "Hf18": [4.66, 7.24, 6.59], "Hf19": [7.89, 0.35, 2.36], "Hf20": [9.37, 0.56, 10.02], "Hf21": [6.86, 10.21, 8.13], "Hf22": [10.09, 8.23, 8.78], "Hf23": [8.76, 3.55, 6.16], "Hf24": [6.33, 8.5, 3.11], "Hf25": [0.06, 4.59, 3.46], "Hf26": [2.98, 2.38, 4.25], "Hf27": [1.3, 10.69, 7.79], "Hf28": [5.25, 2.62, 1.64], "Hf29": [8.43, 3.65, 1.19], "Hf30": [0.07, 6.25, 0.44], "Hf31": [7.87, 7.48, 5.91], "Hf32": [2.57, 5.91, 9.0], "Hf33": [5.49, 4.24, 6.86], "Hf34": [1.37, 9.25, 11.39], "Hf35": [6.95, 5.21, 3.91], "Hf36": [3.57, 5.76, 3.68], "O37": [3.37, 9.23, 10.92], "O38": [9.57, 8.49, 5.09], "O39": [4.22, 0.54, 4.81], "O40": [8.63, 4.25, 3.15], "O41": [2.27, 2.12, 6.36], "O42": [9.65, 5.28, 9.69], "O43": [1.65, 5.54, 2.61], "O44": [7.63, 1.1, 8.89], "O45": [7.4, 4.0, 7.93], "O46": [3.64, 5.94, 1.58], "O47": [0.39, 12.24, 8.94], "O48": [6.81, 3.52, 5.24], "O49": [5.11, 5.43, 5.17], "O50": [10.19, 3.73, 7.6], "O51": [8.99, 2.66, 10.37], "O52": [10.46, 3.65, 5.08], "O53": [4.62, 2.68, 5.79], "O54": [3.1, 7.26, 5.18], "O55": [4.35, 1.15, 11.2], "O56": [5.33, 8.9, 7.7], "O57": [0.48, 11.11, 0.58], "O58": [2.15, -0.59, 2.12], "O59": [1.9, 2.61, -0.04], "O60": [2.14, 3.74, 8.69], "O61": [1.23, 8.68, 4.12], "O62": [7.28, 10.46, 4.15], "O63": [7.04, 4.73, 10.56], "O64": [3.84, 1.41, 2.5], "O65": [6.16, 7.8, 1.01], "O66": [2.97, 0.69, 8.67], "O67": [1.38, 2.88, 2.81], "O68": [6.01, 9.84, 10.01], "O69": [10.43, 4.32, 0.96], "O70": [8.49, 10.78, 0.35], "O71": [8.93, 7.05, 7.67], "O72": [0.64, 8.7, 7.35], "O73": [0.51, 8.13, 1.46], "O74": [8.61, 9.6, 9.19], "O75": [5.5, 6.5, 3.01], "O76": [8.98, 7.48, 10.52], "O77": [10.68, 6.4, 4.44], "O78": [6.57, 1.85, 3.04], "O79": [4.28, 3.85, 0.23], "O80": [2.4, 4.37, 4.91], "O81": [1.57, 5.08, 10.73], "O82": [3.95, 5.31, 7.51], "O83": [3.97, 3.81, 2.96], "O84": [7.83, 7.12, 3.82], "O85": [8.25, 5.44, 5.61], "O86": [5.99, 8.08, 5.23], "O87": [9.84, 10.76, 3.3], "O88": [0.06, 11.17, 6.43], "O89": [6.11, -0.6, 1.78], "O90": [9.62, 6.34, 2.04], "O91": [6.39, 6.3, 7.3], "O92": [4.21, 6.37, 10.19], "O93": [3.28, 7.69, 8.19], "O94": [6.61, 7.43, 9.67], "O95": [6.91, 2.36, 0.45], "O96": [5.85, 0.65, 6.95], "O97": [9.22, 1.97, 2.02], "O98": [1.09, 7.4, 10.07], "O99": [8.2, 1.56, 5.74], "O100": [6.47, 4.42, 1.95], "O101": [8.0, 9.49, 6.66], "O102": [0.52, 9.84, 9.56], "O103": [8.29, 8.94, 2.13], "O104": [1.32, 5.94, 7.26], "O105": [1.69, 0.76, 4.18], "O106": [2.78, 10.13, 6.31], "O107": [4.37, 9.18, 3.05], "O108": [5.03, 2.86, 8.65], "H109": [0.52, 2.0, 4.55]}}, "gap_in_hse06_ev": 5.63, "gap_in_r2scan_ev": 4.49, "levels": [{"charges": "+1/0", "above_valence_edge_in_hse06_ev": 4.94, "below_conduction_edge_in_hse06_ev": 0.7, "above_valence_edge_in_r2scan_ev": 4.07, "notes_on_hse06": ["Here a carrier lies mainly on the film's atoms beyond the defect's first neighbours at charge 0, in a trap that the film has anyway or that the defect made."]}, {"charges": "0/−1", "above_valence_edge_in_hse06_ev": 3.51, "below_conduction_edge_in_hse06_ev": 2.13, "above_valence_edge_in_r2scan_ev": 2.65, "notes_on_hse06": ["Here a carrier lies mainly on the film's atoms beyond the defect's first neighbours at charge 0, in a trap that the film has anyway or that the defect made."]}, {"charges": "+1/−1", "above_valence_edge_in_hse06_ev": 4.22, "below_conduction_edge_in_hse06_ev": 1.41, "above_valence_edge_in_r2scan_ev": 3.36}], "vertical_levels": [{"from_charge": "−1", "to_charge": "0", "above_valence_edge_in_hse06_ev": 0.7, "below_conduction_edge_in_hse06_ev": 4.93}], "states_in_hse06": [{"charge": "+1", "unpaired_electrons": 0, "carriers": "on or beside the defect", "lowest_of_the_charges_tried_at_fermi_levels": "below 4.22 eV", "formation_energy_in_hse06_ev": -3.52, "formation_energy_in_r2scan_ev": -2.67, "correction_included_in_hse06_ev": 0.12, "bonds_of_the_added_H": "O at 1.00 Å", "unpaired_electrons_tried_in_either_method": [0], "starts": {"HSE06": 1, "r²SCAN": 19}, "largest_force_ev_per_angstrom": 0.012, "relaxed_positions_of_atoms_that_moved_over_0.15_angstrom": {"O88": [0.24, 11.22, 6.16], "H109": [0.71, 0.69, 5.55]}}, {"charge": "0", "unpaired_electrons": 1, "carriers": "some trapped elsewhere in the film", "formation_energy_in_hse06_ev": 1.41, "formation_energy_in_r2scan_ev": 1.41, "bonds_of_the_added_H": "O at 1.00 Å", "atoms_with_most_spin": [{"atom": "Hf26", "spin": 0.26, "from_the_added_atom_angstrom": 3.2, "bonds": "O at 2.15, O at 2.17, O at 2.17, O at 2.20, O at 2.25, O at 2.25, O at 2.32, O at 2.33 Å"}, {"atom": "Hf12", "spin": 0.2, "from_the_added_atom_angstrom": 5.1, "bonds": "O at 2.05, O at 2.12, O at 2.17, O at 2.19, O at 2.19, O at 2.21, O at 2.27 Å"}], "other_minima": [{"uncorrected_energy_over_this_in_hse06_ev": 1.16, "unpaired_electrons": 1, "carriers": "on or beside the defect"}], "unpaired_electrons_tried_in_either_method": [1], "starts": {"HSE06": 2, "r²SCAN": 23}, "largest_force_ev_per_angstrom": 0.029, "relaxed_positions_of_atoms_that_moved_over_0.15_angstrom": {"O88": [0.23, 11.21, 6.15], "H109": [0.69, 0.69, 5.55]}}, {"charge": "−1", "unpaired_electrons": 0, "lowest_of_the_charges_tried_at_fermi_levels": "above 4.22 eV", "formation_energy_in_hse06_ev": 4.92, "formation_energy_in_r2scan_ev": 4.06, "correction_included_in_hse06_ev": 0.07, "bonds_of_the_added_H": "Hf at 1.99, Hf at 2.00, Hf at 2.36 Å", "other_minima": [{"uncorrected_energy_over_this_in_hse06_ev": 0.15, "unpaired_electrons": 0}], "unpaired_electrons_tried_in_either_method": [0], "starts": {"HSE06": 2, "r²SCAN": 16}, "largest_force_ev_per_angstrom": 0.032, "relaxed_positions_of_atoms_that_moved_over_0.15_angstrom": {"O87": [9.95, 10.52, 3.15], "O99": [8.07, 1.52, 6.22], "H109": [-2.09, 1.14, 4.25]}}]}